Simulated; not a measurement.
{"material": "P4/mmm SrNb₄O₆(001) on Ccce AuSn₄(010)", "family": "joints between two conductors", "design": {"substrate": "AuSn4", "film": "SrNb4O6", "fit": 1}, "method": "One abrupt interface between two stoichiometric slabs in vacuum, at 0 K, with the film strained to the substrate. Indices are on the axes of each space group's standard setting. Each crystal was relaxed beforehand in r²SCAN+rVV10 in VASP. The learned potential PET-MAD ranked its faces and endings, and with D3 chose the arrangement, and but for magnetic metals and some other magnets set the film's thinning and inner displacements and each slab's far face, which DFT holds as they are. r²SCAN+rVV10 in our DFT code (PAW, 480 eV, dipole correction) relaxed up to 6 Å on each side of the interface, and the same atoms of each slab alone, for up to three pairs of endings. The values are those of the pair with the highest work of separation less the cost of its two cuts, which is the potential's less what the bare slabs gain in DFT.", "check_against_measurements": {"summary": "The works were compared with published values for 30 pairs. The 6 pairs of solid elements, whose values rest on estimated surface energies, were 0.27 J/m² off (root mean square), but the 24 of a metal on a carbide, nitride or boride, mostly measured as liquid drops and then raised by 28% (the median by which the solid metals' calculated surface energies exceed their liquids' measured surface tensions), were 1.3 J/m² too high on average, and their differences hardly beat predicting none (1.15 against 1.26 J/m²). The work functions of 41 faces, nearly all of elements, were 0.31 eV off, and 0.11 eV too low on average. Works between other compounds, and the distance, are unchecked. About a fifth of the library was added after this comparison: most of its magnets, ordered alloys and semimetals, every crystal of over 24 atoms, and those with Pr, Nd or a noble gas.", "properties": {"work of separation": {"bar": "missed, with an error in a change of 1.18 J/m², against a bar of 0.45 and 1.44 for predicting no change", "least_change_taken_as_resolved": "1.45 J/m²"}, "contact potential": {"bar": "missed, with an error in a change of 0.41 eV, against a bar of 0.30 and 0.82 for predicting no change", "least_change_taken_as_resolved": "0.45 eV"}}}, "warnings": ["Nothing tests how far the two crystals would react in time, or whether this interface could be grown. Other faces, endings or oxygen contents can give very different values."], "substrate": {"formula": "AuSn4", "space_group": "Ccce", "lattice_lengths_A": [6.533, 11.803, 6.516], "face": "(010)", "cells_in_the_ending": 1, "outer_planes_before_relaxing": "Au, Sn₄ at 1.5 Å (the cut goes through a plane of Au₂, and leaves it partly filled, with Au)", "on_the_relaxed_bare_face": "each element's outermost atom lies at a depth of 0.0 Å for Au and 0.4 Å for Sn", "bare_work_function_eV": 4.35}, "film": {"formula": "SrNb4O6", "space_group": "P4/mmm", "lattice_lengths_A": [4.162, 4.162, 16.19], "face": "(001)", "cells_in_the_ending": 1, "outer_planes_before_relaxing": "SrO, NbO₂ at 2.0 Å", "on_the_relaxed_bare_face": "each element's outermost atom lies at a depth of 0.0 Å for O, 0.2 Å for Sr and 1.9 Å for Nb", "note": "The lattice lengths are the unstrained crystal's, and the bare levels the strained film's.", "bare_work_function_eV": 2.02}, "fit": "5 cells of SrNb₄O₆(001) on 2 of AuSn₄(010), with [120] along [101], in 85.1 Å² and 150 atoms; the film is strained by −0.7% and −1.0% in the plane and +0.6% along its normal", "values": {"work_of_separation_J_per_m2": 1.07, "shortest_distance_across_A": 3.37, "contact_potential_eV": -2.32}, "standard_errors": {}, "definitions": {"work_of_separation_J_per_m2": "The energy to part the interface into two relaxed slabs, with the film still strained.", "shortest_distance_across_A": "The shortest distance between an atom of the substrate and one of the film.", "contact_potential_eV": "The film's work function less the substrate's, on the bare faces that join."}, "search": ["the learned potential PET-MAD, with D3's dispersion, relaxed 32 placings of 2 pairs of endings, and has a work of separation of 1.08 J/m² for this one", "AuSn₄ ends, before relaxing and in one cell of its face, in Au, Sn₄ at 1.5 Å (the cut goes through a plane of Au₂, and leaves it partly filled, with Au)", "SrNb₄O₆ ends, before relaxing and in one cell of its face, in SrO, NbO₂ at 2.0 Å"], "other_endings": ["in the same DFT with SrNb₄O₆ ending in NbO₂, Nb₂O at 2.2 Å, which ranks 0.23 J/m² behind: contact potential −1.45 eV and work of separation 0.86 J/m², with a bare work function of 2.89 eV for SrNb₄O₆ and Nb–Au nearest across (its joined cell's furthest atom, of Au, moved 1.21 Å; less sure, for a rearranged joined cell)"], "bonding": "shortest distance across 3.37 Å (Sr–Au, the film's atom first); contacts within 1.17 times their covalent radii and 0.7 Å of both atoms' shortest: Sr–Au 4.7 per nm² at 3.37–3.42 Å, Sr–Sn 9.4 per nm² at 3.56–3.83 Å", "structure": {"cell_A": [[6.516, 6.533, 0.0], [-6.516, 6.533, 0.0], [0.0, 0.0, 40.32]], "symbols": "Au Sn Sn Sn Sn Sn Sn Sn Sn Au Au Sn Sn Sn Sn Sn Sn Sn Sn Au Au Sn Sn Sn Sn Sn Sn Sn Sn Au Au Sn Sn Sn Sn Sn Sn Sn Sn Au O O Nb Nb Nb O Nb O O O Nb Nb Nb O O Sr O Nb O O O Sr O O Nb Nb Nb O Nb O O O Nb Nb Nb O O Sr O Nb O O O Sr O O Nb Nb Nb O Nb O O O Nb Nb Nb O O Sr O Nb O O O Sr O O Nb Nb Nb O Nb O O O Nb Nb Nb O O Sr O Nb O O O Sr O O Nb Nb Nb O Nb O O O Nb Nb Nb O O Sr O Nb O O O Sr", "substrate_atoms": 40, "positions_from_the_learned_potential_A": [[-0.0, 13.06, 6.8], [-1.82, 11.2, 7.25], [1.81, 1.85, 7.24], [-1.86, 8.36, 7.19], [1.85, 4.7, 7.18], [5.44, 5.46, 10.05], [1.08, 1.08, 10.05], [-2.18, 8.73, 10.08], [2.18, 4.35, 10.08], [-0.0, 3.27, 11.6], [-3.26, 6.53, 11.6], [-1.09, 7.64, 13.18], [1.05, 5.48, 13.09], [4.32, 4.35, 13.15], [-4.32, 8.72, 13.16], [-1.22, 8.12, 16.08], [1.25, 4.9, 15.92], [4.96, 5.18, 15.9], [-4.94, 7.84, 15.9], [-3.26, 9.78, 16.56], [-0.0, 6.52, 6.8], [-1.82, 4.67, 7.25], [1.81, 8.38, 7.24], [4.66, 8.36, 7.19], [-4.66, 4.7, 7.18], [-1.07, 5.46, 10.05], [1.08, 7.62, 10.05], [-2.18, 2.19, 10.08], [-4.34, 4.35, 10.08], [-0.0, 9.8, 11.6], [3.26, 6.53, 11.6], [-1.07, 1.09, 13.11], [1.05, 12.0, 13.09], [-2.2, 4.36, 13.18], [2.18, 8.72, 13.19], [-1.3, 1.52, 15.98], [1.33, 11.49, 15.93], [-1.61, 5.27, 15.94], [1.64, 7.76, 15.96], [-3.23, 3.25, 16.57], [-4.56, 7.04, 33.52], [-1.96, 5.73, 33.52], [-3.92, 5.08, 33.39], [-4.56, 7.03, 31.47], [-1.96, 5.73, 31.47], [-2.61, 7.69, 31.29], [-3.91, 5.08, 29.27], [-4.56, 7.04, 29.27], [-1.96, 5.73, 29.27], [-2.61, 7.69, 27.23], [-4.56, 7.04, 27.14], [-1.96, 5.73, 27.13], [-3.91, 5.08, 25.17], [-4.57, 7.04, 25.0], [-1.96, 5.73, 25.0], [-2.62, 7.7, 23.21], [-3.73, 5.04, 23.07], [-3.92, 5.12, 21.11], [-4.5, 7.1, 21.32], [-1.98, 5.77, 20.93], [-4.32, 5.33, 19.27], [-2.92, 7.66, 19.22], [4.56, 5.73, 33.52], [0.65, 10.96, 33.52], [-1.31, 10.31, 33.39], [4.56, 5.72, 31.47], [0.65, 10.96, 31.47], [-0.01, 12.92, 31.29], [-1.31, 10.3, 29.27], [4.56, 5.73, 29.27], [0.65, 10.96, 29.27], [-0.0, 12.92, 27.23], [4.56, 5.73, 27.14], [0.65, 10.96, 27.13], [-1.31, 10.3, 25.17], [4.56, 5.73, 25.0], [0.65, 10.96, 25.0], [0.01, 12.97, 23.11], [-1.34, 10.04, 23.06], [-1.33, 10.38, 21.12], [4.51, 5.71, 21.45], [0.68, 10.91, 21.42], [-0.99, 10.72, 19.29], [6.47, 6.5, 18.99], [3.26, 9.65, 33.52], [-0.65, 1.81, 33.52], [3.9, 7.7, 33.39], [3.26, 9.64, 31.47], [-0.66, 1.81, 31.47], [-1.31, 3.77, 31.29], [3.91, 7.69, 29.27], [3.26, 9.65, 29.27], [-0.66, 1.81, 29.27], [-1.31, 3.77, 27.23], [3.26, 9.65, 27.14], [-0.66, 1.81, 27.13], [3.91, 7.69, 25.17], [3.25, 9.65, 25.0], [-0.65, 1.81, 25.0], [-1.29, 3.84, 23.17], [3.75, 7.78, 23.08], [3.89, 7.77, 21.12], [3.27, 9.7, 20.89], [-0.69, 1.89, 21.34], [4.14, 7.33, 19.31], [-1.08, 3.78, 19.19], [-0.65, 8.35, 33.52], [1.95, 7.04, 33.52], [-0.01, 6.39, 33.39], [-0.65, 8.34, 31.47], [1.95, 7.04, 31.47], [1.3, 9.0, 31.29], [-0.0, 6.38, 29.27], [-0.65, 8.34, 29.27], [1.95, 7.04, 29.27], [1.3, 9.0, 27.23], [-0.65, 8.34, 27.14], [1.95, 7.04, 27.13], [-0.0, 6.38, 25.17], [-0.66, 8.34, 25.0], [1.95, 7.04, 25.0], [1.27, 9.02, 23.19], [-0.06, 6.44, 22.99], [-0.02, 6.47, 20.99], [-0.7, 8.35, 20.81], [1.92, 7.14, 21.06], [0.22, 5.96, 19.19], [1.18, 9.39, 19.16], [0.65, 4.43, 33.52], [-3.26, 9.65, 33.52], [1.3, 2.47, 33.39], [0.65, 4.42, 31.47], [-3.26, 9.65, 31.47], [2.6, 5.08, 31.29], [1.3, 2.46, 29.27], [0.65, 4.43, 29.27], [-3.26, 9.65, 29.27], [2.6, 5.08, 27.23], [0.65, 4.42, 27.14], [-3.26, 9.65, 27.13], [1.3, 2.47, 25.17], [0.65, 4.42, 25.0], [-3.26, 9.65, 25.0], [2.56, 5.16, 23.16], [1.4, 2.49, 23.11], [1.29, 2.52, 21.16], [0.66, 4.41, 21.26], [-3.28, 9.72, 20.9], [1.05, 2.27, 19.29], [2.68, 5.29, 19.18]], "relaxed_positions_A": [[-0.0, 13.06, 6.8], [-1.82, 11.2, 7.25], [1.81, 1.85, 7.24], [-1.86, 8.36, 7.19], [1.85, 4.7, 7.18], [5.44, 5.46, 10.05], [1.08, 1.08, 10.05], [-2.18, 8.73, 10.08], [2.18, 4.35, 10.08], [0.0, 3.27, 11.6], [-3.26, 6.53, 11.6], [-1.08, 7.62, 13.11], [1.06, 5.47, 13.06], [4.32, 4.34, 13.13], [-4.32, 8.73, 13.13], [-1.32, 8.03, 16.0], [1.36, 5.0, 15.9], [5.09, 5.07, 15.92], [-5.07, 7.95, 15.92], [-3.25, 9.78, 16.56], [-0.0, 6.52, 6.8], [-1.82, 4.67, 7.25], [1.81, 8.38, 7.24], [4.66, 8.36, 7.19], [-4.66, 4.7, 7.18], [-1.07, 5.46, 10.05], [1.08, 7.62, 10.05], [-2.18, 2.19, 10.08], [-4.34, 4.35, 10.08], [0.0, 9.8, 11.6], [3.26, 6.53, 11.6], [-1.07, 1.07, 13.1], [1.06, 12.0, 13.1], [-2.2, 4.34, 13.14], [2.19, 8.73, 13.14], [-1.42, 1.41, 15.98], [1.45, 11.61, 15.97], [-1.5, 5.17, 15.9], [1.54, 7.86, 15.92], [-3.23, 3.25, 16.58], [-4.57, 7.05, 33.49], [-1.97, 5.75, 33.49], [-3.93, 5.1, 33.36], [-4.57, 7.04, 31.45], [-1.97, 5.74, 31.45], [-2.62, 7.7, 31.26], [-3.92, 5.09, 29.25], [-4.57, 7.05, 29.25], [-1.97, 5.74, 29.25], [-2.62, 7.71, 27.2], [-4.57, 7.05, 27.11], [-1.97, 5.75, 27.11], [-3.92, 5.09, 25.15], [-4.57, 7.05, 24.98], [-1.97, 5.75, 24.98], [-2.63, 7.7, 23.16], [-3.76, 5.05, 23.05], [-3.93, 5.12, 21.09], [-4.54, 7.09, 21.29], [-1.98, 5.77, 20.94], [-4.28, 5.34, 19.24], [-2.92, 7.65, 19.21], [4.55, 5.75, 33.49], [0.64, 10.97, 33.49], [-1.32, 10.32, 33.36], [4.55, 5.74, 31.45], [0.64, 10.97, 31.45], [-0.02, 12.93, 31.26], [-1.32, 10.32, 29.25], [4.55, 5.75, 29.25], [0.64, 10.97, 29.25], [-0.01, 12.93, 27.2], [4.55, 5.75, 27.11], [0.64, 10.97, 27.11], [-1.32, 10.32, 25.15], [4.55, 5.74, 24.98], [0.64, 10.97, 24.98], [-0.01, 12.97, 23.07], [-1.36, 10.11, 23.04], [-1.34, 10.37, 21.09], [4.51, 5.74, 21.39], [0.66, 10.95, 21.37], [-1.02, 10.7, 19.26], [6.46, 6.49, 19.12], [3.25, 9.67, 33.49], [-0.66, 1.83, 33.49], [3.89, 7.71, 33.36], [3.25, 9.66, 31.45], [-0.67, 1.83, 31.45], [-1.32, 3.78, 31.26], [3.9, 7.7, 29.25], [3.25, 9.67, 29.25], [-0.66, 1.82, 29.25], [-1.32, 3.79, 27.2], [3.25, 9.66, 27.11], [-0.66, 1.83, 27.11], [3.9, 7.71, 25.15], [3.24, 9.66, 24.98], [-0.66, 1.83, 24.98], [-1.3, 3.83, 23.13], [3.78, 7.81, 23.06], [3.88, 7.76, 21.09], [3.26, 9.7, 20.87], [-0.69, 1.88, 21.29], [4.11, 7.38, 19.26], [-1.1, 3.79, 19.2], [-0.66, 8.36, 33.49], [1.94, 7.05, 33.49], [-0.02, 6.4, 33.36], [-0.66, 8.35, 31.45], [1.94, 7.05, 31.45], [1.29, 9.01, 31.26], [-0.01, 6.4, 29.25], [-0.66, 8.36, 29.25], [1.94, 7.05, 29.25], [1.29, 9.01, 27.2], [-0.66, 8.36, 27.11], [1.94, 7.05, 27.11], [-0.01, 6.4, 25.15], [-0.66, 8.36, 24.98], [1.94, 7.05, 24.98], [1.26, 9.02, 23.14], [-0.07, 6.45, 22.99], [-0.03, 6.46, 20.98], [-0.7, 8.36, 20.84], [1.92, 7.14, 21.07], [0.19, 6.03, 19.17], [1.17, 9.36, 19.17], [0.64, 4.44, 33.49], [-3.27, 9.67, 33.49], [1.29, 2.48, 33.36], [0.64, 4.43, 31.45], [-3.27, 9.66, 31.45], [2.59, 5.09, 31.26], [1.29, 2.48, 29.25], [0.64, 4.44, 29.25], [-3.27, 9.66, 29.25], [2.59, 5.09, 27.2], [0.64, 4.44, 27.11], [-3.27, 9.67, 27.11], [1.29, 2.48, 25.15], [0.64, 4.44, 24.98], [-3.27, 9.67, 24.98], [2.56, 5.14, 23.12], [1.39, 2.51, 23.08], [1.29, 2.52, 21.13], [0.65, 4.43, 21.23], [-3.28, 9.72, 20.9], [1.07, 2.29, 19.25], [2.67, 5.29, 19.2]], "largest_force_eV_per_A": 0.045}, "run_times": ["structure search with the learned potential PET-MAD and D3 (150 atoms): 306 s on 16 vCPUs (Intel Xeon).", "r²SCAN+rVV10 relaxation of a slab in our DFT code, 2 runs (40 to 150 atoms): 35 to 336 s each on 16 vCPUs (AMD EPYC).", "r²SCAN+rVV10 single point of a slab in our DFT code, 2 runs (40 to 150 atoms): 31 to 388 s each on 16 vCPUs (AMD EPYC).", "r²SCAN+rVV10 relaxation of a slab in our DFT code, 3 runs (110 to 150 atoms): 419 to 3,412 s each on 16 vCPUs (AMD EPYC, Intel Xeon).", "r²SCAN+rVV10 single point of a slab in our DFT code, 3 runs (110 to 150 atoms): 479 to 2,952 s each on 16 vCPUs (AMD EPYC, Intel Xeon)."]}